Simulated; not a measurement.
{"material": "CdS₀.₃₇₅Se₀.₆₂₅/AlSb on InAs(110)", "family": "junctions between semiconductors of different families", "design": {"substrate": "InAs", "face": "110", "first": "CdS0.375Se0.625", "second": "AlSb"}, "junction": "CdS₀.₃₇₅Se₀.₆₂₅/AlSb on InAs(110)", "substrate": "InAs", "face": "110", "method": "VASP. Each layer is strained to the substrate's lattice and relaxed in r²SCAN+rVV10. Its band edges are HSE06's, plus the shift that spin–orbit coupling gives the valence edge in r²SCAN. A superlattice of the two, relaxed in r²SCAN, lines them up. An alloy's conduction edge is the centre of its lowest unfolded valley. Its valence edge comes from the centre of its cell's three top levels, split again by the standard three-band formula, with its parents' calculated splitting under this strain and the cell's own strength of spin–orbit coupling.", "check_against_measurements": {"summary": "Against 14 measured junctions between families, the barrier for holes missed by 0.38 eV on average and by up to 0.75. Ten have germanium or its tin alloy as one side, six of them from one laboratory, and all ten steps came out too large in size. Only two join a III–V to a II–VI, and both came out about 0.2 eV too small. The other two, with silicon and copper chloride, came out 0.6 eV too small, and silicon-rich layers were left out of these rules after that was seen. Ten were measured on (001), where the offset depends on the interface's make-up, and all were calculated on (110). Barriers for electrons missed by 0.34 on average, their changes were no better than predicting none, and the gaps weren't scored.", "properties": {"barrier for holes": {"bar": "missed, with values 0.38 eV off on average against a bar of 0.34, though its error in a change is 0.17 where predicting no change has 0.49", "least_change_taken_as_resolved": "0.65 eV"}}, "failed": {"barrier for electrons": "an error in a change of 0.34 eV, against a bar of 0.17 and 0.33 for predicting no change"}}, "limits": "The atoms are at rest and the interfaces abrupt. Each layer is taken as coherent and uniform, whether or not it could be grown so. This method's gaps are mostly too small, by up to about 0.3 eV in cubic III–V compounds, 0.5 in cubic II–VI ones and 0.9 in ZnO, so it can close a narrow gap that is really open. Real interfaces between families mix and dope each other, which is left out. Against the centre of the top levels in cells of 256 atoms, in r²SCAN without spin–orbit coupling, an alloy's valence edge was mostly within 0.04 eV, but up to 0.12 too low in alloys of very unlike anions, whose highest, partly localised level lay up to 0.18 above it. The small cell also mixes the valleys, so the conduction edge can lie 0.3 eV above the cell's lowest level, and is then uncertain by about 0.1.", "definition": "A barrier is the step in energy that a carrier meets in passing from the first layer into the second, as the mean of the superlattice's two interfaces. For electrons it is the second layer's conduction edge less the first's, and for holes the first layer's valence edge less the second's.", "barriers_eV": {"HSE06": {"electrons": 1.235, "holes": -1.275}, "HSE06 with spin–orbit coupling": {"electrons": 1.235, "holes": -1.4}}, "alignment_as_calculated": "of type II, with electrons in the first layer and holes in the second, whose edges lie 0.13 eV apart (within the method's error of touching)", "first_layer": {"material": "CdS0.375Se0.625", "cell": "one special quasirandom structure of 32 atoms", "unstrained_a_by_Vegards_law_A": 6.021, "mean_strain_in_plane_percent": 1.08, "strain_along_growth_axis_percent": -1.16, "mean_tensile_stress_in_plane_GPa": 0.9, "mean_bond_lengths_A": {"Cd–S": 2.561, "Cd–Se": 2.651}, "band_gap_eV": {"HSE06": 1.591, "HSE06 with spin–orbit coupling": 1.527}, "HSE06_valleys_above_conduction_edge_eV": {"Γ": [0.0], "L": [1.84, 1.84, 1.97, 1.97], "X": [2.45, 2.45, 2.44], "Δ": [2.55, 2.55, 2.53]}, "splitting_of_top_two_valence_bands_from_its_parents_under_this_strain_eV": 0.068, "small_cells_own_highest_level_above_the_valence_edge_eV": 0.005, "structure_before_relaxing": {"cell_A": [[8.607, 0.0, 0.0], [0.0, 12.172, 0.0], [0.0, 0.0, 8.46]], "symbols": ["Cd", "S", "Cd", "S", "Cd", "Se", "Cd", "S", "Cd", "Se", "Cd", "Se", "Cd", "Se", "Cd", "S", "Cd", "S", "Cd", "Se", "Cd", "Se", "Cd", "S", "Cd", "Se", "Cd", "Se", "Cd", "Se", "Cd", "Se"], "positions_A": [[0.0, 0.0, 1.058], [0.0, 1.522, 3.173], [2.152, 3.043, 3.173], [2.152, 4.564, 1.058], [0.0, 0.0, 5.288], [0.0, 1.522, 7.403], [2.152, 3.043, 7.403], [2.152, 4.564, 5.288], [0.0, 6.086, 1.058], [0.0, 7.608, 3.173], [2.152, 9.129, 3.173], [2.152, 10.65, 1.058], [0.0, 6.086, 5.288], [0.0, 7.608, 7.403], [2.152, 9.129, 7.403], [2.152, 10.65, 5.288], [4.303, 0.0, 1.058], [4.303, 1.522, 3.173], [6.455, 3.043, 3.173], [6.455, 4.564, 1.058], [4.303, 0.0, 5.288], [4.303, 1.522, 7.403], [6.455, 3.043, 7.403], [6.455, 4.564, 5.288], [4.303, 6.086, 1.058], [4.303, 7.608, 3.173], [6.455, 9.129, 3.173], [6.455, 10.65, 1.058], [4.303, 6.086, 5.288], [4.303, 7.608, 7.403], [6.455, 9.129, 7.403], [6.455, 10.65, 5.288]]}, "structure_after_relaxing": {"cell_A": [[8.607, 0.0, 0.0], [0.0, 12.172, 0.0], [0.0, 0.0, 8.416]], "symbols": ["Cd", "S", "Cd", "S", "Cd", "Se", "Cd", "S", "Cd", "Se", "Cd", "Se", "Cd", "Se", "Cd", "S", "Cd", "S", "Cd", "Se", "Cd", "Se", "Cd", "S", "Cd", "Se", "Cd", "Se", "Cd", "Se", "Cd", "Se"], "positions_A": [[0.002, 0.079, 1.117], [0.021, 1.581, 3.181], [2.152, 3.025, 3.162], [2.152, 4.533, 1.083], [0.065, 0.008, 5.199], [0.022, 1.567, 7.343], [2.152, 3.138, 7.362], [2.152, 4.542, 5.232], [0.067, 6.014, 1.056], [0.022, 7.584, 3.178], [2.152, 9.155, 3.218], [2.152, 10.698, 1.065], [-0.0, 5.942, 5.253], [0.023, 7.584, 7.34], [2.152, 9.18, 7.298], [2.152, 10.703, 5.243], [4.302, 0.079, 1.117], [4.283, 1.581, 3.181], [6.455, 2.956, 3.217], [6.455, 4.545, 1.081], [4.238, 0.008, 5.199], [4.281, 1.567, 7.343], [6.455, 3.069, 7.302], [6.455, 4.544, 5.228], [4.236, 6.014, 1.056], [4.281, 7.584, 3.178], [6.455, 9.085, 3.158], [6.455, 10.703, 1.066], [4.304, 5.942, 5.253], [4.281, 7.584, 7.34], [6.455, 9.109, 7.361], [6.455, 10.709, 5.245]]}}, "second_layer": {"material": "AlSb", "cell": "four atoms", "unstrained_a_by_Vegards_law_A": 6.165, "mean_strain_in_plane_percent": -1.28, "strain_along_growth_axis_percent": 0.83, "mean_tensile_stress_in_plane_GPa": -1.6, "mean_bond_lengths_A": {"Al–Sb": 2.654}, "band_gap_eV": {"HSE06": 1.551, "HSE06 with spin–orbit coupling": 1.362}, "HSE06_valleys_above_conduction_edge_eV": {"X": [0.13, 0.13, 0.0], "Δ": [0.12, 0.12, 0.01], "L": [0.44, 0.44, 0.24, 0.24], "Γ": [0.73]}, "r2SCAN_splitting_of_top_two_valence_bands_eV": 0.107, "structure_before_relaxing": {"cell_A": [[4.303, 0.0, 0.0], [0.0, 6.086, 0.0], [0.0, 0.0, 4.393]], "symbols": ["Al", "Sb", "Al", "Sb"], "positions_A": [[0.0, 0.0, 1.098], [0.0, 1.522, 3.295], [2.152, 3.043, 3.295], [2.152, 4.564, 1.098]]}, "structure_after_relaxing": {"cell_A": [[4.303, 0.0, 0.0], [0.0, 6.086, 0.0], [0.0, 0.0, 4.396]], "symbols": ["Al", "Sb", "Al", "Sb"], "positions_A": [[-0.0, 0.01, 1.099], [0.0, 1.511, 3.297], [2.152, 3.053, 3.297], [2.152, 4.554, 1.099]]}}, "superlattice_before_relaxing": {"cell_A": [[8.607, 0.0, 0.0], [0.0, 12.172, 0.0], [0.0, 0.0, 34.415]], "symbols": ["Cd", "S", "Cd", "S", "Cd", "Se", "Cd", "S", "Cd", "Se", "Cd", "Se", "Cd", "Se", "Cd", "S", "Cd", "S", "Cd", "Se", "Cd", "Se", "Cd", "S", "Cd", "Se", "Cd", "Se", "Cd", "Se", "Cd", "Se", "Cd", "S", "Cd", "S", "Cd", "Se", "Cd", "S", "Cd", "Se", "Cd", "Se", "Cd", "Se", "Cd", "S", "Cd", "S", "Cd", "Se", "Cd", "Se", "Cd", "S", "Cd", "Se", "Cd", "Se", "Cd", "Se", "Cd", "Se", "Al", "Sb", "Al", "Sb", "Al", "Sb", "Al", "Sb", "Al", "Sb", "Al", "Sb", "Al", "Sb", "Al", "Sb", "Al", "Sb", "Al", "Sb", "Al", "Sb", "Al", "Sb", "Al", "Sb", "Al", "Sb", "Al", "Sb", "Al", "Sb", "Al", "Sb", "Al", "Sb", "Al", "Sb", "Al", "Sb", "Al", "Sb", "Al", "Sb", "Al", "Sb", "Al", "Sb", "Al", "Sb", "Al", "Sb", "Al", "Sb", "Al", "Sb", "Al", "Sb", "Al", "Sb", "Al", "Sb", "Al", "Sb"], "positions_A": [[0.002, 0.079, 1.117], [0.021, 1.581, 3.181], [2.152, 3.025, 3.162], [2.152, 4.533, 1.083], [0.065, 0.008, 5.199], [0.022, 1.567, 7.343], [2.152, 3.138, 7.362], [2.152, 4.542, 5.232], [0.067, 6.014, 1.056], [0.022, 7.584, 3.178], [2.152, 9.155, 3.218], [2.152, 10.698, 1.065], [8.607, 5.942, 5.253], [0.023, 7.584, 7.34], [2.152, 9.18, 7.298], [2.152, 10.703, 5.243], [4.302, 0.079, 1.117], [4.283, 1.581, 3.181], [6.455, 2.956, 3.217], [6.455, 4.545, 1.081], [4.238, 0.008, 5.199], [4.281, 1.567, 7.343], [6.455, 3.069, 7.302], [6.455, 4.544, 5.228], [4.236, 6.014, 1.056], [4.281, 7.584, 3.178], [6.455, 9.085, 3.158], [6.455, 10.703, 1.066], [4.304, 5.942, 5.253], [4.281, 7.584, 7.34], [6.455, 9.109, 7.361], [6.455, 10.709, 5.245], [0.002, 0.079, 9.533], [0.021, 1.581, 11.597], [2.152, 3.025, 11.578], [2.152, 4.533, 9.499], [0.065, 0.008, 13.615], [0.022, 1.567, 15.759], [2.152, 3.138, 15.779], [2.152, 4.542, 13.648], [0.067, 6.014, 9.472], [0.022, 7.584, 11.594], [2.152, 9.155, 11.634], [2.152, 10.698, 9.481], [8.607, 5.942, 13.669], [0.023, 7.584, 15.756], [2.152, 9.18, 15.714], [2.152, 10.703, 13.659], [4.302, 0.079, 9.533], [4.283, 1.581, 11.597], [6.455, 2.956, 11.633], [6.455, 4.545, 9.497], [4.238, 0.008, 13.615], [4.281, 1.567, 15.759], [6.455, 3.069, 15.718], [6.455, 4.544, 13.644], [4.236, 6.014, 9.472], [4.281, 7.584, 11.594], [6.455, 9.085, 11.574], [6.455, 10.703, 9.482], [4.304, 5.942, 13.669], [4.281, 7.584, 15.756], [6.455, 9.109, 15.777], [6.455, 10.709, 13.661], [8.607, 0.01, 17.931], [8.607, 1.511, 20.129], [2.152, 3.053, 20.129], [2.152, 4.554, 17.931], [8.607, 0.01, 22.327], [8.607, 1.511, 24.524], [2.152, 3.053, 24.524], [2.152, 4.554, 22.327], [8.607, 0.01, 26.722], [8.607, 1.511, 28.92], [2.152, 3.053, 28.92], [2.152, 4.554, 26.722], [8.607, 0.01, 31.118], [8.607, 1.511, 33.316], [2.152, 3.053, 33.316], [2.152, 4.554, 31.118], [8.607, 6.096, 17.931], [8.607, 7.597, 20.129], [2.152, 9.139, 20.129], [2.152, 10.64, 17.931], [8.607, 6.096, 22.327], [8.607, 7.597, 24.524], [2.152, 9.139, 24.524], [2.152, 10.64, 22.327], [8.607, 6.096, 26.722], [8.607, 7.597, 28.92], [2.152, 9.139, 28.92], [2.152, 10.64, 26.722], [8.607, 6.096, 31.118], [8.607, 7.597, 33.316], [2.152, 9.139, 33.316], [2.152, 10.64, 31.118], [4.303, 0.01, 17.931], [4.303, 1.511, 20.129], [6.455, 3.053, 20.129], [6.455, 4.554, 17.931], [4.303, 0.01, 22.327], [4.303, 1.511, 24.524], [6.455, 3.053, 24.524], [6.455, 4.554, 22.327], [4.303, 0.01, 26.722], [4.303, 1.511, 28.92], [6.455, 3.053, 28.92], [6.455, 4.554, 26.722], [4.303, 0.01, 31.118], [4.303, 1.511, 33.316], [6.455, 3.053, 33.316], [6.455, 4.554, 31.118], [4.303, 6.096, 17.931], [4.303, 7.597, 20.129], [6.455, 9.139, 20.129], [6.455, 10.64, 17.931], [4.303, 6.096, 22.327], [4.303, 7.597, 24.524], [6.455, 9.139, 24.524], [6.455, 10.64, 22.327], [4.303, 6.096, 26.722], [4.303, 7.597, 28.92], [6.455, 9.139, 28.92], [6.455, 10.64, 26.722], [4.303, 6.096, 31.118], [4.303, 7.597, 33.316], [6.455, 9.139, 33.316], [6.455, 10.64, 31.118]]}, "superlattice_after_relaxing": {"cell_A": [[8.607, 0.0, 0.0], [0.0, 12.172, 0.0], [0.0, 0.0, 34.415]], "symbols": ["Cd", "S", "Cd", "S", "Cd", "Se", "Cd", "S", "Cd", "Se", "Cd", "Se", "Cd", "Se", "Cd", "S", "Cd", "S", "Cd", "Se", "Cd", "Se", "Cd", "S", "Cd", "Se", "Cd", "Se", "Cd", "Se", "Cd", "Se", "Cd", "S", "Cd", "S", "Cd", "Se", "Cd", "S", "Cd", "Se", "Cd", "Se", "Cd", "Se", "Cd", "S", "Cd", "S", "Cd", "Se", "Cd", "Se", "Cd", "S", "Cd", "Se", "Cd", "Se", "Cd", "Se", "Cd", "Se", "Al", "Sb", "Al", "Sb", "Al", "Sb", "Al", "Sb", "Al", "Sb", "Al", "Sb", "Al", "Sb", "Al", "Sb", "Al", "Sb", "Al", "Sb", "Al", "Sb", "Al", "Sb", "Al", "Sb", "Al", "Sb", "Al", "Sb", "Al", "Sb", "Al", "Sb", "Al", "Sb", "Al", "Sb", "Al", "Sb", "Al", "Sb", "Al", "Sb", "Al", "Sb", "Al", "Sb", "Al", "Sb", "Al", "Sb", "Al", "Sb", "Al", "Sb", "Al", "Sb", "Al", "Sb", "Al", "Sb", "Al", "Sb"], "positions_A": [[-0.001, 0.001, 0.997], [0.022, 1.363, 3.181], [2.152, 2.8, 3.111], [2.152, 4.357, 0.994], [0.062, -0.214, 5.197], [0.02, 1.338, 7.348], [2.152, 2.913, 7.329], [2.152, 4.315, 5.189], [0.069, 5.941, 0.899], [0.027, 7.339, 3.168], [2.152, 8.91, 3.18], [2.152, 10.538, 1.041], [8.607, 5.721, 5.258], [0.022, 7.359, 7.349], [2.152, 8.96, 7.271], [2.152, 10.474, 5.201], [4.304, 0.001, 0.997], [4.282, 1.363, 3.181], [6.455, 2.731, 3.173], [6.455, 4.391, 1.037], [4.241, -0.214, 5.197], [4.283, 1.338, 7.348], [6.455, 2.851, 7.281], [6.455, 4.316, 5.194], [4.235, 5.941, 0.899], [4.277, 7.339, 3.168], [6.455, 8.828, 3.099], [6.455, 10.535, 1.028], [4.304, 5.721, 5.258], [4.281, 7.359, 7.349], [6.455, 8.894, 7.319], [6.455, 10.474, 5.182], [0.001, -0.145, 9.55], [0.021, 1.355, 11.622], [2.152, 2.805, 11.55], [2.152, 4.312, 9.472], [0.059, -0.223, 13.643], [0.008, 1.385, 15.802], [2.152, 3.018, 15.851], [2.152, 4.306, 13.629], [0.067, 5.802, 9.501], [0.024, 7.347, 11.648], [2.152, 8.928, 11.623], [2.152, 10.469, 9.467], [8.605, 5.697, 13.732], [0.012, 7.439, 15.793], [2.152, 9.104, 15.818], [2.152, 10.486, 13.642], [4.303, -0.145, 9.55], [4.282, 1.355, 11.622], [6.455, 2.737, 11.624], [6.455, 4.323, 9.486], [4.244, -0.223, 13.643], [4.296, 1.385, 15.802], [6.455, 3.001, 15.865], [6.455, 4.302, 13.653], [4.237, 5.802, 9.501], [4.28, 7.347, 11.648], [6.455, 8.851, 11.553], [6.455, 10.47, 9.46], [4.305, 5.697, 13.732], [4.291, 7.439, 15.793], [6.455, 9.052, 15.885], [6.455, 10.484, 13.634], [8.61, 0.168, 17.909], [8.606, 1.716, 20.09], [2.152, 3.258, 20.175], [2.152, 4.744, 17.99], [8.607, 0.219, 22.302], [8.608, 1.72, 24.505], [2.152, 3.263, 24.562], [2.152, 4.761, 22.364], [8.607, 0.22, 26.702], [8.606, 1.719, 28.898], [2.152, 3.26, 28.975], [2.152, 4.758, 26.764], [8.61, 0.219, 31.087], [8.617, 1.714, 33.266], [2.152, 3.243, 33.395], [2.152, 4.766, 31.185], [8.612, 6.263, 17.922], [8.605, 7.811, 20.098], [2.152, 9.352, 20.169], [2.152, 10.821, 17.97], [8.607, 6.303, 22.3], [8.608, 7.802, 24.504], [2.152, 9.346, 24.552], [2.152, 10.85, 22.359], [8.607, 6.3, 26.699], [8.606, 7.81, 28.885], [2.152, 9.348, 28.95], [2.152, 10.85, 26.748], [8.611, 6.314, 31.073], [8.613, 7.781, 33.27], [2.152, 9.308, 33.351], [2.152, 10.843, 31.163], [4.301, 0.168, 17.909], [4.305, 1.716, 20.09], [6.455, 3.263, 20.169], [6.455, 4.751, 17.984], [4.304, 0.219, 22.302], [4.303, 1.72, 24.505], [6.455, 3.26, 24.554], [6.455, 4.761, 22.36], [4.303, 0.22, 26.702], [4.304, 1.719, 28.898], [6.455, 3.263, 28.959], [6.455, 4.759, 26.751], [4.3, 0.219, 31.087], [4.293, 1.714, 33.266], [6.455, 3.208, 33.331], [6.455, 4.773, 31.161], [4.299, 6.263, 17.922], [4.305, 7.811, 20.098], [6.455, 9.358, 20.181], [6.455, 10.827, 17.986], [4.303, 6.303, 22.3], [4.303, 7.802, 24.504], [6.455, 9.344, 24.561], [6.455, 10.851, 22.372], [4.303, 6.3, 26.699], [4.304, 7.81, 28.885], [6.455, 9.353, 28.957], [6.455, 10.851, 26.753], [4.3, 6.314, 31.073], [4.297, 7.781, 33.27], [6.455, 9.295, 33.353], [6.455, 10.846, 31.172]]}, "run_times": ["r²SCAN+rVV10 relaxation of a strained layer in VASP, 2 runs (4 to 32 atoms): 101 to 2,034 s each on 16 vCPUs (AMD EPYC).", "r²SCAN and HSE06 levels of a strained layer in VASP, 2 runs (4 to 32 atoms): 68 to 1,892 s each on 16 vCPUs (AMD EPYC, Intel Xeon).", "r²SCAN levels of a strained layer, without and with spin–orbit coupling, in VASP, 2 runs (4 to 32 atoms): 26 to 1,066 s each on 16 vCPUs (AMD EPYC).", "r²SCAN relaxation of the superlattice in VASP (128 atoms): 3,549 s on 60 vCPUs (AMD EPYC)."]}